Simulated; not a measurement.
{"formula": "ScAg2Au8", "space_group": "C2/m", "property": "optical response and colour of a metal", "method": {"name": "r²SCAN", "program": "dft", "known_error": "In our tests on 21 metals, its reflectance near 633 nm missed the measured one by 4 percentage points in the median, but by 19 to 28 in copper, TiN and AuAl₂, and in an earlier test by 38 in VN."}, "notes": ["The spectrum is that of independent particles, without local fields or spin–orbit coupling. The free electrons' damping isn't calculated, but taken as 0.1 eV. The transitions between bands are smeared by 0.1 eV, and their lifetimes, which would smooth peaks and dips, are left out.", "A reflectance is a flat surface's at normal incidence, and the colour is that of its mirror reflection in daylight. They and ε are means over polarisations. The film is free-standing and has that mean ε, and the sunlight is AM1.5G. The sphere is far smaller than the wavelength, and a value for a range is a mean over photon energy.", "r²SCAN puts the filled d bands of Au too high, so any transitions from them begin too low, in a true metal by some tenths of an eV.", "The lowest plasmon is taken as the first energy at which ε₁ rises through zero with an ε₂ under 2, or under 5 if that zero is sharp."], "values": {"unscreened_plasma_energy_of_free_electrons_eV": 4.85, "least_unscreened_plasma_energy_over_polarisations_eV": 4.53, "polarisation_of_plasmon_and_onset": "in the direction in which the crystal conducts best", "lowest_plasmon_eV": null, "interband_onset_eV": null, "reflectance_percent": {"450 nm": 53, "550 nm": 62, "633 nm": 70, "650 nm": 71}, "permittivity_at_633_nm": {"ε1": -14, "ε2": 16}, "interband_ε2": {"0.5 eV": 78, "0.75 eV": 72, "1 eV": 52, "1.25 eV": 39, "1.5 eV": 32, "2 eV": 15, "3 eV": 10, "5 eV": 5.4}, "plasmonic_quality_−ε1/ε2_at_633_nm": 0.84, "colour_CIELAB": {"L*": 83, "a*": 3, "b*": 9, "C*": 10}, "sunlight_absorbed_by_an_opaque_piece_percent": 32, "daylight_through_a_10_nm_film_percent": 30, "width_of_hyperbolic_range_eV": 0.0, "absorption_of_a_small_sphere_in_water_um2_per_um3": {"400 to 700 nm": 20, "700 to 1350 nm": 3.5}, "mean_interband_ε2_from_800_to_2500_nm": 54}, "structure": {"cell": {"a": 14.979, "b": 4.105, "c": 6.54, "beta": 105.44}, "sites": [["Sc", "2a", 0, 0, 0], ["Ag", "4i", 0.2756, 0, 0.3664], ["Au", "4i", 0.092, 0, 0.4488], ["Au", "4i", 0.1809, 0, 0.9136], ["Au", "4i", 0.3637, 0, 0.8189], ["Au", "4i", 0.4556, 0, 0.2712]], "relaxed_in": "r²SCAN", "starting_structure": "a calculated one from the Alexandria database"}, "ground_state": {"method": "r²SCAN", "program": "dft", "energy_above_hull_meV_per_atom": 14, "magnetic_order": "none"}, "notes_on_the_results": {"notes": ["The free electrons' plasma energy is 4.85 eV (5.1 at 34° from a, 4.9 along b and 4.5 at 50° from c). The plasmon is given for light polarised in the direction in which the crystal conducts best. That polarisation's ε₁ first rises through zero at 7.42 eV, but with an ε₂ of 3.2 that is too damped to count as a plasmon. With such a loss a zero counts only if its width is under a fifth of its energy, and this one's width is more than that energy. That polarisation has no plasmon up to 23 eV.", "For light polarised in the direction in which the crystal conducts best, the ε₂ of the transitions between bands is already over 1 at 0.3 eV, the lowest energy that is looked at, so no onset is given.", "At 633 nm, depending on the polarisation, the reflectance runs from 68 to 72%, a contrast of 4 points.", "The absorption of a small sphere of it in water has no strong, clear peak between 0.5 and 5 eV, but rises to 86 μm² per μm³ by 5 eV. The sphere's plasmon needs ε₁ near −3.5 and a small ε₂.", "From 7.21 eV to 7.41 eV, ε₁ is negative for one polarisation and positive for another. But to count as hyperbolic it has to be larger in size than ε₂ in both, and no such range is 0.05 eV wide. Within that stretch it comes nearest at 7.30 eV, where ε is −0.06 + 3.3i at 36° from a and 0.06 + 3.3i at 51° from c."]}, "run_times": {"this_property": ["r²SCAN single point with independent-particle optics (11 atoms, 336 k-points, 165 bands, k·p interpolation between the k-points): 60 s on 16 vCPUs (AMD EPYC)."]}}